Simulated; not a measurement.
{"formula": "Ti4TaMn5", "space_group": "P4/mmm", "property": "orbital make-up of the electronic states", "method": {"name": "r²SCAN, with Löwdin's projections of the states", "program": "our DFT code", "known_error": "In our tests on 61 crystals, our DFT code and VASP agreed within 0.05 eV on a centre and 1 point on a share nine times in ten, but another choice of orbitals often changes a share by 10 to 60% of itself, and typically moves a centre by 0.1 eV, or by 0.3 for an early metal's d and 0.7 for a metal's p."}, "notes": ["Our DFT code projects the states on free atoms' orbitals, made orthogonal by Löwdin's method, and our own script averages over energy, so counts and shares are approximate.", "A shell's centre is the mean energy of the middle 80% of its filled states, over all its element's atoms, and its marks are the means around their 10% and 90% points. Its count includes its share of the bonds, so a formally empty shell has one too.", "Energies are from the Fermi level, and states are counted down to −12 eV, or −17 for Ti 3d and Ta 5d. A shell may have gaps between its marks, so its centre is a mean and needn't be a level. Weight in a distant band can pull a mark far out, and the centre too.", "Densities of states are of both spins, and are converged to about 5%, except beside narrow peaks and in dips. Those at the Fermi level are averaged over about 0.1 eV, so beside a steep edge they take in its tail.", "The rest of the states lies in shells that aren't named, such as most elements' outer s, or in no orbital, as between the atoms. Most metals' empty p shells aren't projected on, so their neighbours' counts and shares take in part of that weight.", "These states are calculated without spin–orbit coupling, which would split Ta 5d.", "The remaining notes are on the crystal's structure and ground state.", "r²SCAN can give a metal moments that are too large, or that the real one lacks, and can choose the wrong order."], "caution": "The crystal's structure or ground state is in some doubt; see the notes after the results.", "structure": {"cell": {"a": 3.026, "c": 15.196}, "sites": [["Ti", "2g", 0, 0, 0.1945], ["Ti", "2g", 0, 0, 0.4042], ["Ta", "1a", 0, 0, 0], ["Mn", "1d", 0.5, 0.5, 0.5], ["Mn", "2h", 0.5, 0.5, 0.1002], ["Mn", "2h", 0.5, 0.5, 0.2998]], "relaxed_in": "r²SCAN", "starting_structure": "a calculated one from the Alexandria database"}, "values": {"filled_shells": {"Ti 3d": {"electrons_per_atom": 3.0, "centre_eV": -1.74, "lower_mark_eV": -3.4, "upper_mark_eV": -0.4}, "Ta 5d": {"electrons_per_atom": 4.1, "centre_eV": -2.61, "lower_mark_eV": -4.2, "upper_mark_eV": -1.0}, "Mn 3d": {"electrons_per_atom": 5.9, "centre_eV": -1.84, "lower_mark_eV": -3.3, "upper_mark_eV": -0.5}}, "states_at_the_fermi_level_per_eV_per_atom": 0.71, "mean_states_per_eV_per_atom_in_ranges_from_the_fermi_level": {"−1.5 to 0 eV": 1.37, "−0.3 to 0 eV": 0.87, "0 to 0.3 eV": 0.65, "0 to 1.5 eV": 0.71}, "shares_at_the_fermi_level_percent": {"Mn 3d": 48, "Ti 3d": 32, "Ta 5d": 2, "the rest": 18}, "states_at_the_fermi_level_per_eV_per_atom_of_its_element": {"Ti 3d": 0.57, "Ta 5d": 0.18, "Mn 3d": 0.68}}, "ground_state": {"method": "r²SCAN", "program": "our DFT code", "energy_above_hull_meV_per_atom": 3, "magnetic_order": "ferrimagnetic", "kind_of_order_is_decided_in_this_method": false}, "notes_on_the_results": {"notes": ["Within 1.5 eV of the Fermi level the density of states, per eV and atom and averaged over about 0.1 eV, is highest (1.73) at −1.35 eV. Within 1.5 eV of the Fermi level it is lowest (0.51) at +0.50 eV.", "The remaining notes are on the crystal's structure and ground state.", "The magnetic order is undecided, since the lowest states are too close to rank with confidence."]}, "run_times": {"this_property": ["Our DFT code, r²SCAN single point with density of states (10 atoms, 432 k-points, 2,420-point k-mesh for the density of states, spin-polarised): 50 s on 16 vCPUs (AMD EPYC)."]}}